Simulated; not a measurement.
{"formula": "Au4In3Sn3", "space_group": "Cm", "property": "relaxed structure and formation energy", "method": {"name": "r²SCAN", "program": "our DFT code", "known_error": "On alloys and other crystals with few anions or none in our tests, it missed measured formation enthalpies by 0.05 eV per atom and volumes by 1.5% on average. Its competing phases and elements may have used any of our builds. Put on one zero, their energies agreed within 0.13 meV per atom in nine of ten, but about one magnetic run in fifty ended in another state."}, "notes": ["The values with spin–orbit coupling rest on a further run, with no atom moved. All the others leave it out. In our tests on six compounds, our DFT code and VASP differed by 0.01 eV per atom on average in the coupling's effect on the formation energy.", "The hull is built from a list of measured and predicted phases of these elements, in the same method. Most of those were relaxed by a learned potential and then loosely by DFT, which in a few left the potential's cell as it was.", "In our tests the cohesive energies of 22 transition metals missed by 0.4 eV per atom on average, and a compound carries its elements' errors in proportion.", "The states at the Fermi level are averaged over about 0.1 eV.", "A label such as Au1 counts that element's sites, in the structure's order.", "The formation energy is relative to fcc Au, tetragonal In and grey Sn.", "Our list of phases has no other structure of this formula, so none was compared.", "r²SCAN puts grey tin, the reference for Sn, about 0.1 eV per atom too far below white tin, the metal (against the real difference in Mehl et al., arXiv:2010.07168). So a metal's formation energy can be about 0.1 eV too high for each Sn atom, as our fit to measured intermetallics also finds, with a wide scatter. That changes its energy above the hull only where elemental Sn is a competing phase."], "values": {"formation_energy_eV_per_atom": -0.199, "energy_above_hull_meV_per_atom": 10, "cohesive_energy_eV_per_atom": 3.27, "band_gap_eV": 0.0, "states_at_fermi_level_per_eV_per_atom": 0.32, "unenhanced_sommerfeld_coefficient_mJ_per_K2_per_mol_of_atoms": 0.75, "density_g_per_cm3": 10.46, "volume_Å3_per_atom": 23.63, "magnetic_order": "none", "formation_energy_with_spin_orbit_eV_per_atom": -0.212, "band_gap_with_spin_orbit_eV": 0.0, "states_at_fermi_level_with_spin_orbit_per_eV_per_atom": 0.32, "dimensions_of_bonding": 3, "is_polar": true, "nearest_neighbours_Å": {"Au–In": 2.78, "Au–Sn": 2.79}, "neighbours": {"Au1": "6 Sn (3 at 2.79 and 3 at 3.03 Å), 1 Au at 2.85 Å and 1 In at 2.86 Å", "Au2 and Au3": "4 In at 2.79 to 2.84 Å, 1 Au at 2.83 to 2.85 Å and 3 Sn at 2.93 to 2.97 Å", "Au4": "3 In at 2.78 Å, 1 Au at 2.83 Å and 4 Sn (1 at 2.83, 1 at 2.98 and 2 at 2.99 Å)", "In1 and In2": "4 Au at 2.79 to 2.84 Å, 3 In at 3.20 to 3.21 Å and 3 Sn at 3.48 to 3.54 Å", "In3": "4 Au (3 at 2.78 and 1 at 2.86 Å) and 6 Sn at 3.21 to 3.56 Å", "Sn1": "4 Au (3 at 2.79 and 1 at 2.83 Å), 3 In (1 at 3.21 and 2 at 3.24 Å) and 3 Sn (2 at 3.61 and 1 at 3.64 Å)", "Sn2": "6 Au (3 at 2.93 and 3 at 3.03 Å), 3 In (2 at 3.48 and 1 at 3.51 Å) and 3 Sn (2 at 3.61 and 1 at 3.64 Å)", "Sn3": "6 Au at 2.96 to 2.99 Å and 6 In (4 at 3.52, 1 at 3.54 and 1 at 3.56 Å)"}, "lowest_mixture_of_other_formulas": [{"formula": "Au2Sn3", "space_group": "Pnma", "share_of_atoms": 0.4, "formation_energy_eV_per_atom": -0.115, "structure_is_from": "our own calculations"}, {"formula": "AuIn2", "space_group": "Fm-3m", "share_of_atoms": 0.36, "formation_energy_eV_per_atom": -0.312, "structure_is_from": "the Materials Project"}, {"formula": "Au2InSn", "space_group": "P2_1/m", "share_of_atoms": 0.24, "formation_energy_eV_per_atom": -0.214, "structure_is_from": "Alexandria"}], "energy_above_that_mixture_meV_per_atom": 10}, "structure": {"cell": {"a": 7.877, "b": 4.513, "c": 13.292, "beta": 89.98}, "sites": [["Au", "2a", 0, 0, 0], ["Au", "2a", 0.0007, 0, 0.2145], ["Au", "2a", 0.3341, 0, 0.5017], ["Au", "2a", 0.3356, 0, 0.7143], ["In", "2a", 0.333, 0, 0.2889], ["In", "2a", 1.0021, 0, 0.4282], ["In", "2a", 1.0031, 0, 0.7846], ["Sn", "2a", 0.3327, 0, 0.927], ["Sn", "2a", 0.6684, 0, 0.1153], ["Sn", "2a", 0.6669, 0, 0.6059]], "relaxed_in": "r²SCAN", "before_relaxation": {"source": "a calculated one from the Materials Project", "space_group": "Cm", "cell": {"a": 8.279, "b": 4.802, "c": 12.721, "beta": 90.44}, "sites": [["Au", "2a", 0, 0, 0], ["Au", "2a", 0.0002, 0, 0.2251], ["Au", "2a", 0.3342, 0, 0.5047], ["Au", "2a", 0.3338, 0, 0.7284], ["In", "2a", 0.335, 0, 0.281], ["In", "2a", 0.9995, 0, 0.4512], ["In", "2a", 0.9999, 0, 0.7734], ["Sn", "2a", 0.334, 0, 0.952], ["Sn", "2a", 0.6665, 0, 0.1172], ["Sn", "2a", 0.6674, 0, 0.613]]}}, "notes_on_the_results": {"notes": ["DFT reaches this structure both by itself and after a learned potential has taken the relaxation's first steps. No distortion of lower symmetry was looked for, except any that an order of spins or orbitals brings, so the crystal may be unstable against one.", "The crystal's structure is within 0.1 Å of space group P3m1.", "No lower state came from starting with parallel or opposed spins."]}, "run_times": {"relaxation_and_ground_state": ["Our DFT code, r²SCAN single point, 4 runs (10 atoms): from 28 s (42 k-points, spin-polarised) to 40 s (144 k-points, light settings) on 4 vCPUs (Intel Xeon), summing to 2.2 min.", "Our DFT code, r²SCAN single point, 8 runs (spin-polarised, light settings): from 7 s (10 atoms, 144 k-points) to 24 s (20 atoms, 80 k-points) on 16 vCPUs, summing to 1.9 min.", "Our DFT code, r²SCAN relaxation, 3 runs (10 atoms): from 8 s (72 k-points, 6 steps) to 36 s (384 k-points, 4 steps) on 16 vCPUs, summing to 67 s.", "Our DFT code, r²SCAN single point with band energies (10 atoms, 200 k-points, bands at 278 k-points): 24 s on 16 vCPUs (AMD EPYC).", "Our DFT code, r²SCAN single point with density of states (10 atoms, 98 k-points, 784-point k-mesh for the density of states): 55 s on 16 vCPUs (Intel Xeon).", "Our DFT code, r²SCAN+SOC single point with density of states (10 atoms, 98 k-points, 784-point k-mesh for the density of states): 54 s on 16 vCPUs (AMD EPYC).", "Together these used 93 vCPU-minutes."]}}